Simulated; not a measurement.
{"formula": "HfZr2Ni9", "space_group": "P4/mmm", "property": "relaxed structure and formation energy", "method": {"name": "r²SCAN", "program": "dft", "known_error": "On alloys and other crystals with few anions or none in our tests, it missed measured formation enthalpies by 0.05 eV per atom and volumes by 1.5% on average. Its competing phases and elements may have used any of our builds. Put on one zero, their energies agreed within 0.13 meV per atom in nine of ten, but about one magnetic run in fifty ended in another state."}, "notes": ["A learned potential took the relaxation's first steps, and DFT finished it. No distortion of lower symmetry was looked for, except any that an order of spins or orbitals brings, so the crystal may be unstable against one.", "The hull is built from a list of measured and predicted phases of these elements, in the same method. Most of those were relaxed by a learned potential and then loosely by DFT, which in a few left the potential's cell as it was.", "In our tests the cohesive energies of 22 transition metals missed by 0.4 eV per atom on average, and a compound carries its elements' errors in proportion.", "The states at the Fermi level are averaged over about 0.1 eV.", "A label such as Ni1 counts that element's sites, in the structure's order.", "The formation energy is relative to hcp Hf, ω-Zr (lower in r²SCAN than its usual form) and ferromagnetic fcc Ni.", "Our list of phases has no other structure of this formula, so none was compared."], "values": {"formation_energy_eV_per_atom": -0.417, "energy_above_hull_meV_per_atom": 44, "cohesive_energy_eV_per_atom": 5.39, "band_gap_eV": 0.0, "states_at_fermi_level_per_eV_per_atom": 0.25, "unenhanced_sommerfeld_coefficient_mJ_per_K2_per_mol_of_atoms": 0.6, "density_g_per_cm3": 9.64, "volume_Å3_per_atom": 12.76, "magnetic_order": "none", "formation_energy_with_spin_orbit_eV_per_atom": -0.421, "band_gap_with_spin_orbit_eV": 0.0, "states_at_fermi_level_with_spin_orbit_per_eV_per_atom": null, "dimensions_of_bonding": 3, "is_polar": false, "nearest_neighbours_Å": {"Hf–Ni": 2.61, "Ni–Ni": 2.61, "Zr–Ni": 2.62}, "neighbours": {"Hf": "12 Ni (8 at 2.61 and 4 at 2.62 Å) [cuboctahedron]", "Zr": "12 Ni (4 at 2.62 and 8 at 2.63 Å) [cuboctahedron]", "Ni1": "8 Ni at 2.61 Å and 4 Hf at 2.62 Å [cuboctahedron]", "Ni2": "8 Ni (4 at 2.62 and 4 at 2.63 Å) and 4 Zr at 2.63 Å [cuboctahedron]", "Ni3": "4 Zr at 2.62 Å and 8 Ni at 2.63 Å [cuboctahedron]", "Ni4": "2 Hf at 2.61 Å, 8 Ni (2 at 2.61, 4 at 2.62 and 2 at 2.63 Å) and 2 Zr at 2.63 Å [cuboctahedron]"}, "shortest_distances_of_other_pairs_Å": {"Hf–Zr": 3.71, "Hf–Hf": 3.71, "Zr–Zr": 3.71}, "lowest_mixture_of_other_formulas": [{"formula": "ZrNi3", "space_group": "P6_3/mmc", "share_of_atoms": 0.667, "formation_energy_eV_per_atom": -0.441, "structure_is_from": "the Materials Project"}, {"formula": "HfNi3", "space_group": "P6_3/mmc", "share_of_atoms": 0.333, "formation_energy_eV_per_atom": -0.501}], "energy_above_that_mixture_meV_per_atom": 44}, "structure": {"cell": {"a": 3.708, "c": 11.138}, "sites": [["Hf", "1a", 0, 0, 0], ["Zr", "2g", 0, 0, 0.3328], ["Ni", "1c", 0.5, 0.5, 0], ["Ni", "2e", 0, 0.5, 0.5], ["Ni", "2h", 0.5, 0.5, 0.3327], ["Ni", "4i", 0, 0.5, 0.1656]], "relaxed_in": "r²SCAN", "before_relaxation": {"source": "a calculated one from the Alexandria database", "space_group": "P4/mmm", "cell": {"a": 3.748, "c": 11.249}, "sites": [["Hf", "1a", 0, 0, 0], ["Zr", "2g", 0, 0, 0.3325], ["Ni", "1c", 0.5, 0.5, 0], ["Ni", "2e", 0, 0.5, 0.5], ["Ni", "2h", 0.5, 0.5, 0.3327], ["Ni", "4i", 0, 0.5, 0.165]]}}, "notes_on_the_results": {"notes": ["The values with spin–orbit coupling rest on a further run, with no atom moved. All the others leave it out. The states vary steeply with energy near the Fermi level, so their average can be far from the density at that level itself.", "No lower state came from starting with parallel spins.", "It has no gap, as the valence and conduction bands overlap, by at least 0.57 eV.", "With spin–orbit coupling it has no gap, as the valence and conduction bands overlap by at least 0.50 eV. Without it there is none, as they overlap by at least 0.57 eV. The two overlaps come from different k-points, so a change in them needn't all be the coupling's."]}, "run_times": {"relaxation_and_ground_state": ["The learned potential PET-OMat, first guess at the structure, which DFT may not use (12 atoms): 13 s on 4 vCPUs (Intel Xeon).", "r²SCAN single point, 5 runs (12 atoms): from 10 s (196 k-points, light settings) to 25 s (588 k-points) on 4 vCPUs (Intel Xeon), summing to 96 s.", "r²SCAN relaxation (12 atoms, 256 k-points, 6 steps): 13 s on 16 vCPUs (Intel Xeon).", "r²SCAN single point with band energies, 2 runs (12 atoms, 288 k-points): 10 s (bands at 149 k-points) and 22 s (bands at 473 k-points) on 16 vCPUs (Intel Xeon).", "r²SCAN single point with band energies, 2 runs (12 atoms, 288 k-points): 15 s (bands at 15 k-points) and 16 s (bands at 9 k-points) on 4 vCPUs (Intel Xeon).", "r²SCAN single point with density of states (12 atoms, 128 k-points, 1,024-point k-mesh for the density of states): 22 s on 4 vCPUs (Intel Xeon).", "r²SCAN+SOC single point with density of states (12 atoms, 128 k-points, 1,024-point k-mesh for the density of states): 21 s on 16 vCPUs (Intel Xeon).", "r²SCAN+SOC single point with band energies (12 atoms, 128 k-points, bands at 12 k-points): 10 s on 16 vCPUs (AMD EPYC).", "Together these used 31 vCPU-minutes."]}}